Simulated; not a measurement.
{"formula": "Mg2AgIn2", "space_group": "Amm2", "property": "relaxed structure and formation energy", "method": {"name": "r²SCAN", "program": "dft", "known_error": "On alloys and other crystals with few anions or none in our tests, it missed measured formation enthalpies by 0.05 eV per atom and volumes by 1.5% on average. Its competing phases and elements may have used any of our builds. Put on one zero, their energies agreed within 0.13 meV per atom in nine of ten, but about one magnetic run in fifty ended in another state."}, "notes": ["A learned potential took the relaxation's first steps, and DFT finished it. No distortion of lower symmetry was looked for, except any that an order of spins or orbitals brings, so the crystal may be unstable against one.", "The hull is built from a list of measured and predicted phases of these elements, in the same method. Most of those were relaxed by a learned potential and then loosely by DFT, which in a few left the potential's cell as it was.", "In our tests the cohesive energies of 22 transition metals missed by 0.4 eV per atom on average, and a compound carries its elements' errors in proportion.", "The states at the Fermi level are averaged over about 0.1 eV.", "A label such as Mg1 counts that element's sites, in the structure's order.", "The formation energy is relative to hcp Mg, fcc Ag and tetragonal In.", "Our list of phases has no other structure of this formula, so none was compared."], "values": {"formation_energy_eV_per_atom": -0.1, "energy_above_hull_meV_per_atom": 49, "cohesive_energy_eV_per_atom": 2.32, "band_gap_eV": 0.0, "states_at_fermi_level_per_eV_per_atom": 0.34, "unenhanced_sommerfeld_coefficient_mJ_per_K2_per_mol_of_atoms": 0.81, "density_g_per_cm3": 5.9, "volume_Å3_per_atom": 21.72, "magnetic_order": "none", "dimensions_of_bonding": 3, "is_polar": true, "nearest_neighbours_Å": {"Ag–In": 2.77, "Mg–Ag": 3.05, "Mg–In": 3.1}, "neighbours": {"Mg1": "4 Ag at 3.05 Å, 3 Mg (2 at 3.19 and 1 at 3.31 Å) and 6 In (2 at 3.19 and 4 at 3.22 Å)", "Mg2": "8 In (4 at 3.10 and 4 at 3.28 Å), 3 Mg (2 at 3.19 and 1 at 3.31 Å) and 2 Ag at 3.30 Å", "Ag": "3 In (2 at 2.77 and 1 at 2.81 Å), 6 Mg (4 at 3.05 and 2 at 3.30 Å) and 2 Ag at 3.19 Å", "In1": "1 Ag at 2.81 Å, 3 In (1 at 3.05 and 2 at 3.19 Å) and 8 Mg (4 at 3.22 and 4 at 3.28 Å) [cuboctahedron]", "In2": "2 Ag at 2.77 Å (112° apart), 3 In (1 at 3.05 and 2 at 3.19 Å) and 6 Mg (4 at 3.10 and 2 at 3.19 Å)"}, "lowest_mixture_of_other_formulas": [{"formula": "MgAgIn", "space_group": "P-62m", "share_of_atoms": 0.6, "formation_energy_eV_per_atom": -0.159, "structure_is_from": "Alexandria"}, {"formula": "MgIn", "space_group": "P4/mmm", "share_of_atoms": 0.4, "formation_energy_eV_per_atom": -0.136, "structure_is_from": "the Materials Project"}], "energy_above_that_mixture_meV_per_atom": 49}, "structure": {"cell": {"a": 3.186, "b": 4.596, "c": 14.836}, "sites": [["Mg", "2a", 0, 0, 0], ["Mg", "2a", 0, 0, 0.2234], ["Ag", "2b", 0.5, 0, 0.4184], ["In", "2b", 0.5, 0, 0.6081], ["In", "2b", 0.5, 0, 0.8138]], "relaxed_in": "r²SCAN", "before_relaxation": {"source": "a calculated one from the Alexandria database", "space_group": "Amm2", "cell": {"a": 3.261, "b": 4.584, "c": 14.973}, "sites": [["Mg", "2a", 0, 0, 0], ["Mg", "2a", 0, 0, 0.2241], ["Ag", "2b", 0.5, 0, 0.4213], ["In", "2b", 0.5, 0, 0.6104], ["In", "2b", 0.5, 0, 0.814]]}}, "notes_on_the_results": {"notes": ["No moments survive from a start with parallel spins."]}, "run_times": {"relaxation_and_ground_state": ["The learned potential PET-MAD, first guess at the structure, which DFT may not use (5 atoms): 10 s on 4 vCPUs (AMD EPYC).", "r²SCAN single point, 4 runs (5 atoms): from 7 s (288 k-points, light settings) to 18 s (864 k-points) on 4 vCPUs (AMD EPYC), summing to 45 s.", "r²SCAN relaxation (5 atoms, 360 k-points, 5 steps): 18 s on 4 vCPUs (AMD EPYC).", "r²SCAN relaxation (5 atoms, 864 k-points, 8 steps): 16 s on 16 vCPUs (AMD EPYC).", "r²SCAN single point with band energies (5 atoms, 432 k-points, bands at 358 k-points): 18 s on 4 vCPUs (AMD EPYC).", "Together these used 10 vCPU-minutes."]}}